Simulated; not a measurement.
{"formula": "Ca2Ir2O7", "space_group": "Fd-3m", "property": "phonon-limited electrical resistivity", "method": {"name": "An attempt at harmonic phonons and their coupling to the electrons by linear response in r²SCAN, without spin–orbit coupling, and then at the Boltzmann equation, whose result our own script scales to the converged plasma energy", "program": "dft", "known_error": "In our tests it gave 0.35 to 1.6 times the measured resistivities of 37 compounds, and typically 0.85 times."}, "notes": ["The remaining notes are on the crystal's structure and ground state.", "Without a U, r²SCAN can turn an insulating oxide or halide with moments into a metal.", "r²SCAN can give a metal moments that are too large, or that the real one lacks, and can choose the wrong order."], "caution": "Some of these results are doubtful; see the notes after them.", "values": {"resistivity_300K_microohm_cm": null}, "structure": {"origin_choice": 2, "cell": {"a": 10.189}, "sites": [["Ca", "16c", 0, 0, 0], ["Ir", "16d", 0.5, 0.5, 0.5], ["O", "8a", 0.125, 0.125, 0.125], ["O", "48f", 0.4279, 0.125, 0.125]], "relaxed_in": "r²SCAN", "starting_structure": "a calculated one from the Alexandria database"}, "ground_state": {"method": "r²SCAN", "program": "dft", "energy_above_hull_meV_per_atom": 0, "magnetic_order": "ferromagnetic"}, "notes_on_the_results": {"notes": ["No value is given. The ground state has moments, which a run in PBEsol didn't keep, and this calculation is of the crystal without them.", "The run for the linear response has 2.7 times as many states at the Fermi level as the ground state's, so its coupling could be that of another state. Relaxed again, its volume is 0.1% smaller. The run's numbers follow all the same. They may be far off.", "The DFT code relaxed the crystal again in r²SCAN, where its volume is 0.1% smaller. Linear response gave its harmonic phonons and their coupling to the electrons, on a mesh that stands for a supercell 14 Å wide. The electrons' smearing of 0.4 eV, with which the phonons were calculated, can hide a weak charge-density wave. For the sums over the Fermi surface, the phonons and their coupling were interpolated onto a much denser mesh.", "By the Boltzmann equation, phonons give a perfect crystal 207 μΩ cm at 300 K.", "Carriers, in r²SCAN: a plasma energy of 2.27 eV, 1.18 states per eV per atom at the Fermi level, and a root mean square speed of 0.14 × 10⁶ m/s. The density of states is averaged over much less than 0.1 eV, and a mean over that range differs from it.", "Scattering: λ = 1.50, and λ_tr = 1.41 with each collision counted by how much it turns the current. Half of λ_tr comes from phonons under 42.3 meV. The lifetime, by Drude's formula, is 4.57 fs.", "In μΩ cm, the resistivity is 1207 λ_tr over the square of the plasma energy in eV, times 0.80 for how fully 300 K excites the phonons, and times 0.78 for the rest: the current favours the states that scatter least, and the bands change within kT of the Fermi level. With only the temperature and the phonons' excitation changed, as in Ziman's formula, it rises by 0.465% per K at 300 K, and falls to 12.4 μΩ cm at 77 K, where that formula errs high. Half of the resistivity at 77 K comes from phonons under 22.2 meV.", "The mean free path, weighted by the current, is 1.22 nm. That is so short that a real crystal's resistivity would begin to saturate, below this value. A square wire 8 nm wide along an edge of the cubic cell would have 232 μΩ cm, if its walls scatter every electron diffusely. Wires in other directions may differ: in our two tests on cubic metals, they gave up to 7% more in NiAl, and about twice as much in ReO₃.", "By Drude's formula, the resistivity is scaled from the plasma energy on the Fermi surface's mesh to the converged one. The mean free path isn't scaled, and its change with the mesh isn't given. With an eighth of the points on the mesh for the Fermi surface, the resistivity comes out within 1%, and the wire's differs by under 1%. The full mesh's density of states is within 3% of the converged one. The phonons' own mesh wasn't refined.", "Its λ is over 1.3, and one so large is often overstated. In our test, three compounds with one got about two to four times the λ that measurements give. The resistivity rises with λ. The Fermi level lies on a narrow peak, where the density of states is 76% above its mean over about 0.2 eV either way. The smeared phonons don't feel that peak, and scattering would wash it out, so λ may be too high. Spin–orbit coupling is left out, which may matter with Ir.", "The remaining notes are on the crystal's structure and ground state.", "The moments vanish in a run with spin–orbit coupling, so the magnetic order that is given may exist only without it."]}, "run_times": {"this_property": ["r²SCAN single point, 2 runs (22 atoms): 10 s (4×4×4 k-mesh) and 16 s (7×7×7 k-mesh) on 4 vCPUs (AMD EPYC).", "r²SCAN relaxation (22 atoms, 5×5×5 k-mesh, 5 steps): 8 s on 16 vCPUs (AMD EPYC).", "r²SCAN DFPT electron–phonon coupling with its ground state, Boltzmann resistivity and Eliashberg equations (22 atoms, 4×4×4 k-mesh, 2×2×2 q-mesh, 12×12×12 fine k- and q-mesh): 11 min on 60 vCPUs (Intel Xeon).", "Together these used 11 vCPU-hours."]}}